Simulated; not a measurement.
{"formula": "Rb2LiNiCl6", "space_group": "P-3m1", "property": "relaxed structure and formation energy", "method": {"name": "r²SCAN+U+rVV10 (U = 2.4 eV on Ni)", "program": "dft", "known_error": "On oxides and halides with a U in our tests, it missed measured formation enthalpies by 0.03 eV per atom and volumes by 2% on average. Its competing phases and elements may have used any of our builds. Put on one zero, their energies agreed within 0.13 meV per atom in nine of ten, but about one magnetic run in fifty ended in another state."}, "notes": ["A learned potential took the relaxation's first steps, and DFT finished it. No distortion of lower symmetry was looked for, except any that an order of spins or orbitals brings, so the crystal may be unstable against one.", "The hull is built from a list of measured and predicted phases of these elements, in the same method. Most of those were relaxed by a learned potential and then loosely by DFT, which in a few left the potential's cell as it was.", "The energies of the metals with a U, and of O₂, F₂ and Cl₂, each have a shift that is fitted to measured formation enthalpies.", "The states at the Fermi level are averaged over about 0.1 eV.", "The formation energy is relative to bcc Rb, bcc Li, Ni's fitted energy and Cl₂'s fitted energy.", "r²SCAN+U+rVV10 can choose the wrong magnetic order, or give one to a crystal that really has none."], "caution": "Some of these results are doubtful; see the notes after them.", "values": {"formation_energy_eV_per_atom": -1.62, "energy_above_hull_meV_per_atom": 44, "band_gap_eV": 0.0, "states_at_fermi_level_per_eV_per_atom": 0.24, "unenhanced_sommerfeld_coefficient_mJ_per_K2_per_mol_of_atoms": 0.56, "density_g_per_cm3": 3.15, "volume_Å3_per_atom": 23.7, "magnetic_order": "ferromagnetic", "kind_of_order_is_decided_in_this_method": false, "net_moment_μB_per_formula_unit": 1.0, "dimensions_of_bonding": 3, "is_polar": false, "nearest_neighbours_Å": {"Ni–Cl": 2.34, "Li–Cl": 2.48, "Rb–Cl": 3.4}, "neighbours": {"Rb": "12 Cl (6 at 3.40, 3 at 3.46 and 3 at 3.72 Å) [RbCl₁₂ anticuboctahedron]", "Li": "6 Cl at 2.48 Å [LiCl₆ octahedron, angles 83 to 97°]", "Ni": "6 Cl at 2.34 Å [NiCl₆ octahedron]", "Cl": "1 Ni at 2.34 Å, 1 Li at 2.48 Å and 4 Rb (2 at 3.40, 1 at 3.46 and 1 at 3.72 Å)"}, "shortest_distances_of_other_pairs_Å": {"Li–Ni": 2.96}, "lowest_mixture_of_other_formulas": [{"formula": "RbNiCl3", "space_group": "P6_3/mmc", "share_of_atoms": 0.5, "formation_energy_eV_per_atom": -1.567, "structure_is_from": "the Materials Project"}, {"formula": "RbCl3", "space_group": "Pnma", "share_of_atoms": 0.2, "formation_energy_eV_per_atom": -1.216, "structure_is_by_analogy": true}, {"formula": "RbLiCl2", "space_group": "Cmcm", "share_of_atoms": 0.2, "formation_energy_eV_per_atom": -2.152, "structure_is_from": "the Materials Project"}, {"formula": "LiCl", "space_group": "Fm-3m", "share_of_atoms": 0.1, "formation_energy_eV_per_atom": -2.07, "structure_is_from": "the Materials Project"}], "energy_above_that_mixture_meV_per_atom": 44}, "structure": {"cell": {"a": 6.794, "c": 5.929}, "sites": [["Rb", "2d", "1/3", "2/3", 0.257], ["Li", "1a", 0, 0, 0], ["Ni", "1b", 0, 0, 0.5], ["Cl", "6i", 0.1616, 0.8384, 0.7308]], "relaxed_in": "r²SCAN+U+rVV10 (U = 2.4 eV on Ni)", "before_relaxation": {"source": "a calculated one, made by putting other elements into a structure from the Materials Project or the Crystallography Open Database and relaxing it with the learned potential PET-OMat", "space_group": "P-3m1", "cell": {"a": 7.036, "c": 6.101}, "sites": [["Rb", "2d", "1/3", "2/3", 0.2838], ["Li", "1a", 0, 0, 0], ["Ni", "1b", 0, 0, 0.5], ["Cl", "6i", 0.1543, 0.8457, 0.7248]]}}, "notes_on_the_results": {"notes": ["Through its 6 Cl, Li shares faces with 2 Ni. Through its 6 Cl, Ni shares faces with 2 Li. That count leaves out Rb.", "Another structure of this formula, one built by analogy with a form of Rb₂LiRhCl₆, in space group C2/m, is level with the crystal, and has nearly the same volume.", "The magnetic order is undecided, since the lowest states are too close to rank with confidence.", "Occupations of the d shells' natural orbitals, out of 1 for each spin, with U = 2.4 eV on Ni: Ni, majority 1.00 × 3, 0.92 × 2 and minority 1.00 × 3, 0.25 × 2.", "The electrons with a U may settle in several states, and this is the lowest that a search found in this cell.", "It has no gap, as the valence and conduction bands overlap, by at least 0.40 eV.", "The crystal comes out as a metal with its U, which suits insulators: a U favours moments, and an order of charges or orbitals that would open a gap can be missed."]}, "run_times": {"relaxation_and_ground_state": ["r²SCAN+U+rVV10 single point, 9 runs (10 atoms): from 10 s (36 k-points, spin-polarised, light settings) to 20 s (150 k-points, spin-polarised, light settings) on 4 vCPUs, summing to 2.3 min.", "r²SCAN+U+rVV10 single point, 9 runs (spin-polarised): from 4 s (10 atoms, 240 k-points, light settings) to 57 s (40 atoms, 60 k-points, light settings) on 16 vCPUs, summing to 2.5 min.", "r²SCAN+U+rVV10 search for the lowest filling of the orbitals, 2 runs (10 atoms, 18 k-points, spin-polarised, light settings): 12 to 29 s each on 4 vCPUs.", "r²SCAN+U+rVV10 relaxation (10 atoms, 162 k-points, spin-polarised, 6 steps): 11 s on 16 vCPUs (AMD EPYC).", "r²SCAN+U+rVV10 single point with band energies, 4 runs (10 atoms, 486 k-points, spin-polarised): from 14 s (bands at 142 k-points) to 36 s (bands at 37 k-points) on 16 vCPUs, summing to 92 s.", "Together these used 80 vCPU-minutes."]}}